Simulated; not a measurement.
{"formula": "CuTaO3", "space_group": "R-3", "property": "band gap under pressure", "method": {"name": "r²SCAN, from cells of slightly less and more volume with the shape and atoms relaxed, at 0 K", "program": "dft", "known_error": "In our tests of r²SCAN on nine mostly stiff crystals without moments, the gap's dE/d ln V was on average 1.0 eV from the measured one and its dE/dP 7 meV per GPa, though a soft crystal's error per GPa can be many times that."}, "notes": ["The slopes leave out spin–orbit coupling, which can change them.", "The remaining notes are on the crystal's structure and ground state.", "r²SCAN binds monovalent Cu in oxides too weakly against divalent Cu and the metal, by about 0.1 eV for each Cu atom in our test against measurement. So it makes Cu₂O unstable against CuO and Cu, though the real one is stable.", "r²SCAN puts Cu's and Ag's filled d levels too high, so such a compound's gap is typically 0.8 to 1.5 eV too narrow, and can close."], "caution": "Some of these results are doubtful; see the notes after them.", "values": {"gap_slope_with_pressure_meV_per_GPa": null, "gap_slope_with_log_volume_eV": null, "least_direct_gap_slope_with_log_volume_eV": 1.3, "hydrostatic_bulk_modulus_GPa": 86.2}, "structure": {"cell": {"a": 5.281, "c": 14.358}, "sites": [["Cu", "6c", 0, 0, 0.12], ["Ta", "6c", 0, 0, 0.3475], ["O", "18f", 0.012, 0.3749, 0.9242]], "relaxed_in": "r²SCAN", "starting_structure": "a calculated one from the Open Quantum Materials Database"}, "ground_state": {"method": "r²SCAN", "program": "dft", "energy_above_hull_meV_per_atom": 146, "band_gap_eV": 1.67, "band_gap_with_spin_orbit_eV": 1.63, "magnetic_order": "none"}, "notes_on_the_results": {"notes": ["With 2% less and more volume (steps of 0.02 in ln V), and the shape and atoms relaxed, the pressure changes by +2.00 and −1.45 GPa, which is a bulk modulus of 86.2 GPa. Each 1% of volume changes a by 0.14% and c by 0.71%.", "The r²SCAN gap changes by −21 meV when squeezed and by +30 meV when stretched. Those make no single slope. The squeezed side alone gives a dE/d ln V of 1.06 eV and the stretched side 1.51, and neither counts as a result.", "The least direct gap changes by −22 meV when squeezed and by +30 meV when stretched, so its dE/d ln V is 1.30 eV and its dE/dP is −15.0 meV per GPa.", "In this method a strain lowers the structure's energy, so it is mechanically unstable, and these results are for it with its symmetry kept.", "The remaining notes are on the crystal's structure and ground state.", "Another structure of this formula, one from the Materials Project in space group C2/m, lies 104 meV per atom below the crystal."]}, "run_times": {"this_property": ["r²SCAN relaxation in a fixed cell, 5 runs (10 atoms, 7×7×7 k-mesh): from 6 s (1 step) to 14 s (6 steps) on 16 vCPUs (AMD EPYC), summing to 49 s.", "r²SCAN single point with band energies, 3 runs (10 atoms, 98 k-points, bands at 55 k-points): 8 to 9 s each on 4 vCPUs (AMD EPYC), summing to 26 s.", "Together these used 15 vCPU-minutes."]}}